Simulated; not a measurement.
{"formula": "AgMnS2", "space_group": "C2/m", "property": "magnetocrystalline anisotropy and orbital moments", "method": {"name": "r²SCAN with spin–orbit coupling, in the projected form, by second variation, summed by tetrahedra", "program": "dft", "known_error": "On 20 ferromagnetic metals in our tests, given their measured structures and orders, it had the measured easy direction for 16 and the anisotropy constant within a factor of two for 10, but another order can reverse its sign. r²SCAN has no unique form for spins that can tilt. On 60 random magnets with small cells, in the DFT code but with smearing, older PAW data and coarser k-meshes, the spin–orbit part in its multicollinear form, which we trust less, differed from the projected form's by a median of 21%, and had the other sign for 6. In the projected form, second variation came within 10% of self-consistent runs for 56 of the 58 of those that had both."}, "notes": ["These values belong to the calculated collinear order, which may well not be the real one, and another order would have others.", "In the calculated order, spins are opposed in all of the Mn–Mn pairs at 3.50 Å and in none at 3.66 Å. The real crystal's pattern can be another.", "The remaining notes are on the crystal's structure and ground state.", "Without a U, r²SCAN can turn an insulating sulfide or selenide with moments into a metal, as r²SCAN did GaV₄S₈ in our tests, though most such metals had no gap in HSE06 either.", "r²SCAN can give a metal moments that are too large, or that the real one lacks, and can choose the wrong order."], "caution": "The crystal's structure or ground state is in some doubt; see the notes after the results.", "structure": {"cell": {"a": 5.976, "b": 3.658, "c": 7.672, "beta": 110.24}, "sites": [["Ag", "2a", 0, 0, 0], ["Mn", "2c", 0, 0, 0.5], ["S", "4i", 0.2463, 0, 0.3174]], "relaxed_in": "r²SCAN", "starting_structure": "a calculated one from the Alexandria database"}, "values": {"anisotropy_constant_MJ_per_m3": 0.3, "anisotropy_energy_meV_per_magnetic_atom": 0.15, "easy_axis": "b", "hard_axis": "[1 0 −0.61]", "direction_is_clear_of_the_k_point_error": true, "orbital_moments_μB": {"spins along b": {"Mn": -0.002}, "spins along [1 0 0.88]": {"Mn": 0.004}}}, "ground_state": {"method": "r²SCAN", "program": "dft", "energy_above_hull_meV_per_atom": 28, "magnetic_order": "antiferromagnetic"}, "notes_on_the_results": {"notes": ["Spin–orbit coupling is added to the collinear state by second variation. In r²SCAN the spin moments within atomic spheres are Mn ±3.64, S ±0.03 μB.", "The easiest direction is b. Spins along [1 0 0.88] cost 0.149 meV per magnetic atom more, and along [1 0 −0.61], the hardest, 0.355. The barrier between the first two is K = 0.303 MJ/m³, to within about 0.007 from the k-points and how they are summed.", "In meV per magnetic atom, the energy along [1 0 0.88] less that along b is made of +0.116 from spin–orbit coupling in second variation with smearing, +0.001 from removing the smearing and +0.031 from the dipolar fields between the atoms (without a sample's shape). Half the change in each element's spin–orbit energy is Ag +0.015, Mn +0.077, S +0.024. That splits what two elements cause together equally between them, and would add up to the first part if second order were exact.", "Orbital moments are means over a site's atoms, projected on orthogonalised (Löwdin) atomic orbitals, in second variation, and positive where parallel to the atom's spin.", "The dipolar part is summed over the spin density of the run without spin–orbit coupling. It leaves out each atom's field on itself, taking an atom to be all the points that lie nearest to it. With touching spheres as the atoms, it would be +0.030 meV per magnetic atom, in place of +0.031.", "In its projected form, r²SCAN sees the spin density only along the direction that is being tested, so a tilt of the spins away from that direction has no exchange field.", "The finest k-mesh has 2,160 points. The directions' energies are summed on it by tetrahedra, which have no smearing but converge more slowly with the k-mesh. The density, the spin and orbital moments and the elements' shares have a Gaussian smearing of 0.1 eV. The PAW data and the cutoff, of 528 eV, are the defaults of the DFT code.", "The anisotropy is for 0 K, and includes the dipolar energy. We haven't tested the orbital moments against measurements. The anisotropy belongs to the distorted crystal, and can be quite different in space group R-3m, with which the relaxation began.", "The remaining notes are on the crystal's structure and ground state.", "The crystal's relaxation began in space group R-3m with 4 atoms in the primitive cell, and didn't keep that symmetry.", "The pattern of the opposed spins is in doubt, since the order that was lowest in rougher runs seems to lack a change of structure by which the ground state gained.", "Against the structure on which the magnetic orders were first compared, the lowest one's relaxation strains the crystal by up to 11.9% and shifts atoms by up to 0.22 Å."]}, "run_times": {"this_property": ["r²SCAN single point (8 atoms, 270 k-points, spin-polarised): 19 s on 4 vCPUs (Intel Xeon).", "NumPy and SciPy, dipolar sum over the spin density: 3 s on 4 vCPUs (Intel Xeon).", "r²SCAN single point with force-theorem magnetic anisotropy, continued from the converged state (8 atoms, 270 k-points, 2,160-point k-mesh for the non-self-consistent bands, spin-polarised): 3.6 min on 4 vCPUs (Intel Xeon).", "Together these used 16 vCPU-minutes."]}}